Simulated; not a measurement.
{"formula": "C14H12CuN4O4", "space_group": "C2/c", "property": "magnetic ground state among collinear orders", "method": {"name": "r²SCAN+rVV10", "program": "dft", "known_error": "On insulators without a U in our tests, it told rightly whether a magnet has a net moment or is an antiferromagnet in 124 of 135, missed measured ordered moments by 0.4 μB on average, and gave an order to 9 of 22 that really have none. Its competing phases and elements may have used any of our builds. Put on one zero, their energies agreed within 0.13 meV per atom in nine of ten, but about one magnetic run in fifty ended in another state."}, "notes": ["The moments are spins alone, and a site's is that within a sphere whose radius is about 0.4 of its atom's shortest bond.", "A label such as O2 counts that element's sites, in the structure's order.", "r²SCAN binds monovalent Cu in oxides too weakly against divalent Cu and the metal, by about 0.1 eV for each Cu atom in our test against measurement. So it makes Cu₂O unstable against CuO and Cu, though the real one is stable.", "Without a U, the gap in r²SCAN+rVV10 of a compound with moments on an open d shell can be several times too narrow."], "caution": "Some of these results are doubtful; see the notes after them.", "structure": {"cell": {"a": 21.352, "b": 5.137, "c": 13.875, "beta": 116.45}, "sites": [["Cu", "4a", 0, 0, 0], ["C", "8f", 0.0327, 0.4508, 0.1465], ["C", "8f", 0.1121, 0.0627, 0.4565], ["C", "8f", 0.1272, 0.2339, 0.1786], ["C", "8f", 0.146, 0.4358, 0.2498], ["C", "8f", 0.1835, 0.1601, 0.4792], ["C", "8f", 0.2098, 0.3867, 0.5393], ["C", "8f", 0.2241, 0.0252, 0.4402], ["O", "8f", 0.0832, 0.1111, 0.8883], ["O", "8f", 0.0854, 0.1674, 0.5133], ["N", "8f", 0.0563, 0.2456, 0.1141], ["N", "8f", 0.0858, 0.4299, 0.7284], ["H", "8f", 0.0206, 0.5182, 0.3878], ["H", "8f", 0.0822, 0.2782, 0.774], ["H", "8f", 0.1587, 0.0803, 0.1702], ["H", "8f", 0.1779, 0.4913, 0.5689], ["H", "8f", 0.1958, 0.4888, 0.3142], ["H", "8f", 0.2028, 0.1494, 0.8935]], "relaxed_in": "r²SCAN+rVV10", "starting_structure": "a measured one from the Crystallography Open Database"}, "values": {"magnetic_order": "ferromagnetic", "kind_of_order_is_decided_in_this_method": false, "net_moment_μB_per_formula_unit": 1.0, "magnetisation_T": 0.034, "site_moments_μB": {"Cu": 0.66, "O2": 0.07, "N1": 0.05}, "list_of_orders": [{"order": "spins opposed in none of the Cu–Cu pairs at 5.14 Å, none at 6.94 Å and all at 10.14 Å", "energy_meV_per_magnetic_atom": -0.1}, {"order": "spins opposed in none of the Cu–Cu pairs at 5.14 Å, half at 6.94 Å and half at 10.14 Å", "energy_meV_per_magnetic_atom": -0.1}, {"order": "spins opposed in all of the Cu–Cu pairs at 5.14 Å, all at 6.94 Å and half at 10.14 Å", "energy_meV_per_magnetic_atom": -0.1}, {"order": "spins opposed in none of the Cu–Cu pairs at 5.14 Å, all at 6.94 Å and none at 10.14 Å", "energy_meV_per_magnetic_atom": -0.1}, {"order": "parallel spins", "energy_meV_per_magnetic_atom": 0}]}, "ground_state": {"method": "r²SCAN+rVV10", "program": "dft", "energy_above_hull_meV_per_atom": 207}, "notes_on_the_results": {"notes": ["By their coarse meshes of k-points, the list's energies can be several meV off.", "The lowest orders that were compared lie within 1 meV per magnetic atom of each other, so in this method the crystal would order only below about 10 K, if at all, unless other pairs of spins couple more strongly.", "The magnetic order is undecided, since the lowest states are too close to rank with confidence. One of them has opposed spins and no net moment, and the values are for another.", "This is the lowest state found from nine collinear starts. The list's distances and energies, per Cu, are from rougher runs with fewer k-points, on the structure relaxed from parallel spins. The differences below zero are too small for those runs to tell, and the lowest had no final run. The list leaves out further states, from −0.1 up."]}}